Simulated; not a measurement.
{"formula": "ScNiRu", "space_group": "Imma", "property": "surface energy and work function", "of": {"face": "(0 0 1)", "terminations": ["2 Ni, with Sc at 0.90 Å beneath it as cut", "Sc, with 2 Ru at 0.93 Å beneath it as cut"]}, "method": {"name": "r²SCAN on a slab", "program": "dft", "known_error": "In our r²SCAN tests, work functions were 0.2 eV too low on average and up to 0.7 (37 faces of 16 crystals), and five elements' mean surface energies within 21% of measurement; compounds' are untested."}, "notes": ["The slab has no spin, so any moment that Ni would take up at the face is left out.", "The surface stress is rough: in our test on one face of a metal, it went from 0.8 to 1.9 N/m with the mesh and the thickness.", "The cut breaks 24.8 Sc–Ni (2.91 to 3.02 Å), 16.5 Ni–Ru (2.53 Å), 16.5 Sc–Ru (3.00 Å) and 8.3 Sc–Sc (3.04 Å) bonds per nm², for the two new faces together.", "The slab's two sides differ, so its energy and stress are their means, and any pair of numbers is in the order of the terminations.", "The slab is bare and stoichiometric. A learned potential (PET-OMat) chose its cut and starting positions, from which r²SCAN relaxed it, with its middle held. A reconstruction may have been missed, and no other thickness was tried."], "structure": {"cell": {"a": 4.893, "b": 4.953, "c": 7.326}, "sites": [["Sc", "4e", 0, 0.25, 0.6268], ["Ni", "4c", 0.25, 0.25, 0.25], ["Ru", "4a", 0, 0, 0]], "relaxed_in": "r²SCAN", "starting_structure": "a calculated one, made by putting other elements into a structure from the Materials Project or the Crystallography Open Database and relaxing it with the learned potential PET-OMat", "slab": {"atoms": 24, "thickness_A": 14.7, "surface_cell": {"a": 4.89, "b": 4.95, "gamma": 90.0}}}, "values": {"mean_surface_energy_J_per_m2": 2.17, "work_function_eV": [4.15, 3.54], "mean_tensile_surface_stress_averaged_over_directions_N_per_m": 2.2, "outer_atoms_move_out_from_slab_middle_A": [{"Ni": -0.19}, {"Sc": -0.14}]}, "ground_state": {"method": "r²SCAN", "program": "dft", "energy_above_hull_meV_per_atom": 0, "magnetic_order": "none"}, "notes_on_the_results": {"notes": ["Another cut of this face gives 2.14 J/m²."]}, "run_times": {"this_property": ["The learned potential PET-OMat, first guess at the structure, which DFT may not use (6 atoms): 6 s on 4 vCPUs (Intel Xeon).", "The learned potential PET-OMat, screening and relaxations of candidate slabs, 3 runs (at most 112 atoms): from 48 s (1 face) to 2.8 min (12 faces) on 16 vCPUs (AMD EPYC), summing to 4.5 min.", "r²SCAN relaxation in a fixed cell (24 atoms, 64 k-points, cell with vacuum, 5 steps): 3.7 min on 4 vCPUs (Intel Xeon 6975P-C).", "r²SCAN relaxation in a fixed cell, 2 runs (48 atoms, cell with vacuum, 5 steps): 6 s (32 k-points) and 7 s (40 k-points) on one H100 GPU.", "r²SCAN relaxation in a fixed cell, 4 runs (cell with vacuum): from 34 s (24 atoms, 64 k-points, 4 steps) to 2.4 min (48 atoms, 40 k-points, 5 steps) on 16 vCPUs (AMD EPYC), summing to 5.1 min.", "r²SCAN single point, 5 runs: from 82 s (6 atoms, 1,936 k-points) to 6.2 min (48 atoms, 72 k-points, cell with vacuum) on 4 vCPUs, summing to 18 min.", "r²SCAN single point, 8 runs: from 19 s (6 atoms, 2,376 k-points) to 2.5 min (48 atoms, 84 k-points, cell with vacuum) on 16 vCPUs (AMD EPYC), summing to 9.4 min.", "Together these used 6.5 vCPU-hours and 13 s of an H100.", "These runs were for 7 cuts of its faces together."]}}